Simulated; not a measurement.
{"formula": "Mn3Fe", "space_group": "Cmmm", "property": "magnetocrystalline anisotropy and orbital moments", "method": {"name": "r²SCAN with spin–orbit coupling, in the projected form, by second variation, summed by tetrahedra, without the spins' canting", "program": "dft", "known_error": "On 20 ferromagnetic metals in our tests, given their measured structures and orders, it had the measured easy direction for 16 and the anisotropy constant within a factor of two for 10, but another order can reverse its sign. r²SCAN has no unique form for spins that can tilt. On 60 random magnets with small cells, in the DFT code but with smearing, older PAW data and coarser k-meshes, the spin–orbit part in its multicollinear form, which we trust less, differed from the projected form's by a median of 21%, and had the other sign for 6."}, "notes": ["The anisotropy is for 0 K, and includes the dipolar energy. We haven't tested the orbital moments against measurements.", "The remaining notes are on the crystal's structure and ground state.", "r²SCAN puts the magnetic metals Cr, Fe and Co too low in energy beside many of their compounds, so one that has been made can seem unstable, most of all where that element is among its competing phases.", "r²SCAN can give a metal moments that are too large, or that the real one lacks, and can choose the wrong order.", "r²SCAN's large moments on Mn made several metals' volumes over 5% too large in our tests."], "caution": "The crystal's structure or ground state is in some doubt; see the notes after the results.", "values": {"anisotropy_constant_MJ_per_m3": 0.38, "anisotropy_energy_meV_per_magnetic_atom": 0.032, "easy_axis": "c", "hard_axis": "b", "direction_is_clear_of_the_k_point_error": true, "orbital_moments_μB": {"spins along c": {"Mn1": 0.005, "Mn2": 0.007, "Fe": 0.048}, "spins along a": {"Mn1": 0.006, "Mn2": 0.005, "Fe": 0.046}}}, "structure": {"cell": {"a": 5.342, "b": 7.576, "c": 2.67}, "sites": [["Mn", "2a", 0, 0, 0], ["Mn", "4f", 0.25, 0.25, 0.5], ["Fe", "2b", 0.5, 0, 0]], "relaxed_in": "r²SCAN", "starting_structure": "a calculated one from the Alexandria database"}, "ground_state": {"method": "r²SCAN", "program": "dft", "energy_above_hull_meV_per_atom": 93, "magnetic_order": "antiferromagnetic"}, "notes_on_the_results": {"notes": ["In the calculated order, spins are opposed in half of the Fe–Mn2 pairs at 2.67 Å and in half of the Mn1–Mn2 pairs at 2.67 Å. An element's sites are numbered as they come in the structure. The real crystal's pattern can be another.", "Spin–orbit coupling is added to the collinear state by second variation. In r²SCAN the spin moments within atomic spheres are Mn1 ±3.45, Mn2 ±3.50, Fe ±2.90 μB. The magnetic atoms are taken to be those of Mn1, Mn2 and Fe.", "The easiest direction is c. Spins along a cost 0.0319 meV per magnetic atom more, and along b, the hardest, 0.2112. The barrier between the first two is K = 0.379 MJ/m³, to within about 0.012 from the k-points and how they are summed.", "In meV per magnetic atom, the energy along a less that along c is made of +0.0307 from spin–orbit coupling in second variation with smearing, −0.0003 from removing the smearing and +0.0015 from the dipolar fields between the atoms (without a sample's shape). Half the change in each element's spin–orbit energy is Mn +0.0314, Fe −0.0009. That splits what two elements cause together equally between them, and would add up to the first part if second order were exact.", "Orbital moments are means over a site's atoms, projected on orthogonalised (Löwdin) atomic orbitals, in second variation, and positive where parallel to the atom's spin.", "The dipolar part is summed over the spin density of the run without spin–orbit coupling. It leaves out each atom's field on itself, taking an atom to be all the points that lie nearest to it. With touching spheres as the atoms, it would be +0.0016 meV per magnetic atom, in place of +0.0015.", "In its projected form, r²SCAN sees the spin density only along the direction that is being tested, so a tilt of the spins away from that direction has no exchange field. Symmetry lets the spins cant when they lie along some of these directions. The projected form leaves out the energy of that canting, which can exceed the whole anisotropy, and reverse its sign.", "The finest k-mesh has 3,072 points. The directions' energies are summed on it by tetrahedra, which have no smearing but converge more slowly with the k-mesh. The density, the spin and orbital moments and the elements' shares have a Gaussian smearing of 0.1 eV. The PAW data and the cutoff, of 561 eV, are the defaults of the DFT code.", "The remaining notes are on the crystal's structure and ground state.", "Another structure of this formula, one built by analogy with a form of FeNi₃, in space group P4/mmm, lies 43 meV per atom below the crystal.", "In its magnetic order, a distortion shifts atoms by up to 0.06 Å, which is averaged out in the structure that is given."]}, "run_times": {"this_property": ["r²SCAN single point (8 atoms, 384 k-points, spin-polarised): 52 s on 4 vCPUs (Intel Xeon).", "NumPy and SciPy, dipolar sum over the spin density: 4 s on 4 vCPUs (Intel Xeon).", "r²SCAN single point with force-theorem magnetic anisotropy, continued from the converged state (8 atoms, 384 k-points, 3,072-point k-mesh for the non-self-consistent bands, spin-polarised): 13 min on 4 vCPUs (Intel Xeon).", "Together these used 56 vCPU-minutes."]}}